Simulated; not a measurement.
{"formula": "Y4SbSe2", "space_group": "Cmcm", "property": "electric field gradients and quadrupole couplings", "method": {"name": "r²SCAN+rVV10", "program": "dft", "known_error": "In our tests on 74 crystals, 83 quadrupole couplings of various elements lay typically 10% from the measured ones, and within 25% four times in five, though small ones can be far off."}, "notes": ["The gradients are for atoms at rest. Vzz is the tensor's principal value of largest size. A coupling is the size of eQVzz/h, for the isotope's tabulated quadrupole moment Q (Stone, IAEA, INDC(NDS)-0833, 2021). A site's number counts its element's sites in the structure's order.", "Spin–orbit coupling is left out, which can move the gradients at and beside Sb. In our tests it moved some heavy elements' by next to nothing, and Bi's in Bi₂Se₃ by over half."], "caution": "Some of these results are doubtful; see the notes after them.", "structure": {"cell": {"a": 4.108, "b": 13.184, "c": 13.662}, "sites": [["Y", "4a", 0, 0, 0], ["Y", "4c", 0, 0.4352, 0.25], ["Y", "8f", 0, 0.2716, 0.6219], ["Sb", "4c", 0, 0.1053, 0.25], ["Se", "8f", 0, 0.3641, 0.0601]], "relaxed_in": "r²SCAN+rVV10", "starting_structure": "a calculated one from the Alexandria database"}, "values": {"sites": {"Y1": {"Vzz_1e21_V_per_m2": 5.77, "asymmetry": 0.06}, "Y2": {"Vzz_1e21_V_per_m2": -1.9, "asymmetry": 0.8}, "Y3": {"Vzz_1e21_V_per_m2": -3.98, "asymmetry": 0.13}, "Sb": {"Vzz_1e21_V_per_m2": 14.1, "asymmetry": 0.9, "Vzz_axis": "along c", "isotope": "121Sb", "quadrupole_coupling_size_MHz": 185, "highest_NQR_line_MHz": 49.8}, "Se": {"Vzz_1e21_V_per_m2": -3.21, "asymmetry": 0.44}}}, "ground_state": {"method": "r²SCAN+rVV10", "program": "dft", "energy_above_hull_meV_per_atom": 30, "magnetic_order": "none"}, "notes_on_the_results": {"notes": ["By Löwdin's projections, Sb's p orbital along the axis of Vzz holds 1.28 electrons, and the two across it 1.32 each on average. These counts move charge from anions to cations, so they compare only between sites with like neighbours, and to about 0.03 electron. In our tests an imbalance of under 0.2 electron followed the gradient poorly.", "At Y1, Y2, Y3 and Se, a coarser mesh of k-points may change the gradient by up to a quarter, or by 0.04 × 10²¹ V/m² where it is small.", "Where the asymmetry is near 1, Vzz's sign and axis say little."]}, "run_times": {"this_property": ["r²SCAN+rVV10 single point with electric field gradients, 2 runs (14 atoms): 9 s (240 k-points) and 13 s (576 k-points) on 16 vCPUs (AMD EPYC).", "r²SCAN+rVV10 single point (14 atoms, 240 k-points): 29 s on 16 vCPUs (Intel Xeon).", "Together these used 14 vCPU-minutes."]}}